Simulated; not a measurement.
{"formula": "Bi3TeSe2", "space_group": "P-3m1", "property": "relaxed structure and formation energy", "method": {"name": "r²SCAN+rVV10", "program": "dft", "known_error": "On layered crystals in our tests, it missed measured formation enthalpies by 0.08 eV per atom and volumes by 1.9% on average. Its competing phases and elements may have used any of our builds. Put on one zero, their energies agreed within 0.13 meV per atom in nine of ten, but about one magnetic run in fifty ended in another state."}, "notes": ["The hull is built from a list of measured and predicted phases of these elements, in the same method. Most of those were relaxed by a learned potential and then loosely by DFT, which in a few left the potential's cell as it was.", "Without spin–orbit coupling, which lowers free atoms of Tl, Pb, Bi and Po, the cohesive energy is too high.", "A label such as Bi1 counts that element's sites, in the structure's order.", "The formation energy is relative to rhombohedral Bi, trigonal Te and trigonal Se."], "caution": "Some of these results are doubtful; see the notes after them.", "values": {"formation_energy_eV_per_atom": -0.316, "energy_above_hull_meV_per_atom": 9, "cohesive_energy_eV_per_atom": 2.91, "band_gap_eV": 0.0, "states_at_fermi_level_per_eV_per_atom": 0.05, "unenhanced_sommerfeld_coefficient_mJ_per_K2_per_mol_of_atoms": 0.11, "density_g_per_cm3": 7.97, "volume_Å3_per_atom": 31.69, "magnetic_order": "none", "formation_energy_with_spin_orbit_eV_per_atom": -0.247, "band_gap_with_spin_orbit_eV": 0.0, "states_at_fermi_level_with_spin_orbit_per_eV_per_atom": null, "dimensions_of_bonding": 2, "is_polar": false, "nearest_neighbours_Å": {"Bi–Se": 2.87, "Bi–Bi": 3.01, "Bi–Te": 3.05}, "neighbours": {"Bi1": "6 Se (3 at 2.87 and 3 at 3.11 Å) [BiSe₆ octahedron, angles 87 to 96°]", "Bi2": "3 Te at 3.05 Å and 3 Se at 3.08 Å [BiTe₃Se₃ octahedron]", "Bi3": "3 Bi at 3.01 Å and 3 Te at 3.75 Å", "Te": "6 Bi (3 at 3.05 and 3 at 3.75 Å)", "Se1": "3 Bi at 2.87 Å", "Se2": "6 Bi (3 at 3.08 and 3 at 3.11 Å)"}, "lowest_mixture_of_other_formulas": [{"formula": "Bi2Se3", "space_group": "R-3m", "share_of_atoms": 0.417, "formation_energy_eV_per_atom": -0.439, "structure_is_from": "the Materials Project"}, {"formula": "Bi2Te2Se", "space_group": "R-3m", "share_of_atoms": 0.417, "formation_energy_eV_per_atom": -0.343, "structure_is_from": "the Materials Project"}, {"formula": "Bi", "share_of_atoms": 0.167}], "energy_above_that_mixture_meV_per_atom": 9}, "structure": {"cell": {"a": 4.277, "c": 24.01}, "sites": [["Bi", "2c", 0, 0, 0.1172], ["Bi", "2d", "1/3", "2/3", 0.2721], ["Bi", "2d", "1/3", "2/3", 0.5357], ["Te", "2c", 0, 0, 0.3465], ["Se", "2d", "1/3", "2/3", 0.056], ["Se", "2d", "1/3", "2/3", 0.8044]], "relaxed_in": "r²SCAN+rVV10", "before_relaxation": {"source": "a calculated one from the Open Quantum Materials Database", "space_group": "P-3m1", "cell": {"a": 4.336, "c": 24.312}, "sites": [["Bi", "2c", 0, 0, 0.1275], ["Bi", "2d", "1/3", "2/3", 0.2813], ["Bi", "2d", "1/3", "2/3", 0.5355], ["Te", "2c", 0, 0, 0.355], ["Se", "2d", "1/3", "2/3", 0.0668], ["Se", "2d", "1/3", "2/3", 0.7942]]}}, "notes_on_the_results": {"notes": ["DFT reaches this structure both by itself and after a learned potential has taken the relaxation's first steps. No distortion of lower symmetry was looked for, except any that an order of spins or orbitals brings, so the crystal may be unstable against one.", "The values with spin–orbit coupling rest on a further run, with no atom moved. All the others leave it out. In our tests on four compounds of Pb, formation energies lay 0.12 eV per atom below measured enthalpies on average without the coupling, and 0.03 below with it. The states vary steeply with energy near the Fermi level, so their average can be far from the density at that level itself.", "The states at the Fermi level are averaged over about 0.1 eV. Its bands overlap so little that this average may be what gives it most of them, so they and the Sommerfeld coefficient are only rough.", "Through its 6 Se, Bi1 shares edges with 9 Bi, and corners with 3 Bi (Bi–Se–Bi 179°). Through its 3 Te and 3 Se, Bi2 shares edges with 12 Bi, and corners with 6 Bi (Bi–Se/Te–Bi 167 to 179°). Through its 3 Te, Bi3 shares edges with 3 Bi, and corners with 9 Bi (Bi–Te–Bi 69 to 167°).", "The strongest bonds, judged by their lengths, form layers, and the shortest contact between those is Se–Se at 3.65 Å.", "Another structure of this formula, one from OQMD in space group P-3m1 too but with its atoms arranged differently, lies 7 meV per atom below the crystal. That structure has a formation energy of −0.323 eV per atom and 31.7 Å³ per atom, and is listed with 12 atoms in its primitive cell. On its own mesh of k-points, that structure's gap is zero in r²SCAN+rVV10.", "No moments survive from a start with parallel spins.", "It has no gap, as the valence and conduction bands overlap, by at least 0.19 eV.", "With spin–orbit coupling any gap is at most 0.02 eV.", "Its bands, in r²SCAN+rVV10, touch or overlap only slightly, and that functional can close a real gap."]}, "run_times": {"relaxation_and_ground_state": ["The learned potential PET-MAD, first guess at the structure, which DFT may not use (12 atoms): 11 s on 4 vCPUs (AMD EPYC).", "r²SCAN+rVV10 single point, 3 runs (12 atoms): from 12 s (144 k-points, light settings) to 20 s (27 k-points, spin-polarised) on 4 vCPUs (AMD EPYC), summing to 50 s.", "r²SCAN+rVV10 single point (12 atoms, 144 k-points, spin-polarised, light settings): 10 s on 16 vCPUs (AMD EPYC).", "r²SCAN+rVV10 relaxation, 4 runs (12 atoms): from 15 s (36 k-points, 7 steps) to 19 s (98 k-points, 6 steps) on 16 vCPUs (AMD EPYC), summing to 67 s.", "r²SCAN+rVV10 single point with band energies, 3 runs (12 atoms, 144 k-points): from 12 s (bands at 15 k-points) to 28 s (bands at 232 k-points) on 16 vCPUs (AMD EPYC), summing to 60 s.", "r²SCAN+rVV10 single point with band energies (12 atoms, 144 k-points, bands at 7 k-points): 14 s on 4 vCPUs (AMD EPYC).", "r²SCAN+rVV10 single point with density of states (12 atoms, 98 k-points, 784-point k-mesh for the density of states): 20 s on 16 vCPUs (AMD EPYC).", "r²SCAN+rVV10+SOC single point with density of states (12 atoms, 98 k-points, 784-point k-mesh for the density of states): 4.5 min on 16 vCPUs (AMD EPYC).", "r²SCAN+rVV10+SOC single point with band energies (12 atoms, 98 k-points, bands at 11 k-points): 23 s on 16 vCPUs (AMD EPYC).", "Together these used 2.1 vCPU-hours."]}}